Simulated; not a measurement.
{"formula": "C10H8Br4CdN2", "space_group": "P2_1/c", "property": "surface energy and band edges", "of": {"face": "(0 0 1)", "termination": "H, with H at 0.68 Å beneath it as cut"}, "method": {"name": "r²SCAN+rVV10 on a slab, with HSE06 for the band edges that are marked so", "program": "dft", "known_error": "In our tests on ten faces, ionisation energies were on average 0.4 eV off in HSE06 and 0.8 in r²SCAN, and up to 1.1 and 1.7 too low (MgO), and seven faces' affinities 0.3 and 0.4 eV off on average, and up to 0.9 and 1.2; the surface energy is untested."}, "notes": ["The band edges are the crystal's own, and leave out the face's states in the gap.", "Layers, chains or molecules can stay where the learned potential left them, with forces under the limit, so the outer atoms' moves are unsure.", "The cut isn't flat, but goes round some atoms.", "The cut breaks no bond between nearest neighbours.", "The slab is bare and stoichiometric. A learned potential (PET-OMat) chose its cut and starting positions, from which r²SCAN+rVV10 relaxed it, with its middle held. A reconstruction may have been missed.", "The remaining notes are on the crystal's structure and ground state.", "The gap in r²SCAN+rVV10 is typically 20 to 30% too narrow, by our tests."], "structure": {"cell": {"a": 3.908, "b": 14.681, "c": 11.835, "beta": 89.52}, "sites": [["N", "4e", 0.0057, 0.1578, 0.9517], ["H", "4e", -0.0077, 0.0868, 0.3708], ["H", "4e", 0.243, 0.7045, 0.2589], ["H", "4e", 0.2232, 0.632, 0.7011], ["H", "4e", 0.2356, 0.1958, 0.1011], ["Cd", "2a", 0, 0, 0], ["C", "4e", -0.0036, 0.1583, 0.3933], ["C", "4e", 0.1326, 0.7241, 0.1789], ["C", "4e", 0.1231, 0.685, 0.6471], ["C", "4e", 0.1308, 0.2205, 0.0223], ["C", "4e", 0.1296, 0.1876, 0.4953], ["Br", "4e", 0.3066, 0.1034, 0.6008], ["Br", "4e", 0.501, 0.5329, 0.3378]], "relaxed_in": "r²SCAN+rVV10", "starting_structure": "a measured one from the Crystallography Open Database", "slab": {"atoms": 100, "thickness_A": 23.7, "surface_cell": {"a": 3.91, "b": 14.68, "gamma": 90.0}}}, "values": {"surface_energy_J_per_m2": 0.15, "ionisation_energy_eV": 6.05, "electron_affinity_eV": 2.65, "ionisation_energy_hse06_eV": 6.46, "electron_affinity_hse06_eV": 2.2, "gap_at_face_eV": 2.98, "filled_surface_states_above_valence_top_eV": 0.26, "empty_surface_states_below_conduction_bottom_eV": 0.16, "tensile_surface_stress_averaged_over_directions_N_per_m": 0.1, "outer_atoms_move_out_from_slab_middle_A": {"H": 0.12}}, "ground_state": {"method": "r²SCAN+rVV10", "program": "dft", "energy_above_hull_meV_per_atom": 299, "magnetic_order": "none"}, "run_times": {"this_property": ["The learned potential PET-OMat, first guess at the structure, which DFT may not use (50 atoms): 37 s on 4 vCPUs (AMD EPYC).", "The learned potential PET-OMat, screening and relaxations of candidate slabs, 4 runs: from 3.4 min (at most 128 atoms, 1 face) to 21 min (at most 200 atoms, 9 faces) on 16 vCPUs, summing to 34 min.", "r²SCAN+rVV10 single point, 17 runs: from 17 s (50 atoms, 4 k-points, cell with vacuum) to 6.0 min (300 atoms, 4 k-points, cell with vacuum) on 16 vCPUs (Intel Xeon), summing to 31 min.", "r²SCAN+rVV10 relaxation in a fixed cell, 8 runs (cell with vacuum): from 58 s (50 atoms, 10 k-points, 7 steps) to 19 min (300 atoms, 4 k-points, 11 steps) on 16 vCPUs, summing to 58 min.", "r²SCAN+rVV10 single point with band energies, 6 runs: from 5 s (50 atoms, 12 k-points, bands at 1 k-point) to 9.2 min (300 atoms, 4 k-points, bands at 14 k-points, cell with vacuum) on 16 vCPUs, summing to 19 min.", "HSE06 single point with band energies (50 atoms, 10 k-points, bands at 3 k-points): 38 s on 32 vCPUs (Intel Xeon).", "HSE06 single point, 4 runs (cell with vacuum): from 65 s (50 atoms, 4 k-points) to 6.7 min (200 atoms, 1 k-point) on 16 vCPUs (Intel Xeon), summing to 14 min.", "Together these used 42 vCPU-hours.", "These runs were for 4 cuts of its faces together."]}}